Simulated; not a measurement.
{"what": "The least recoil energy that knocks AlF off a surface, as in sputtering and in the ion step of plasma atomic layer etching", "surface": "bare Al(100), then modified (added F: 12 in the cell, or 9.4 per nm²)", "kick": "It's given to the group AlF, led by its Al, along the outward normal. All its atoms get the same velocity, whereas a real collision usually hits one. Of a recoil of the Al alone, only 59% would be the motion of the group as a whole, so its threshold could be quite different.", "series": "Other records change the material, its ending, the modifier, its coverage, the kicked atoms or the angle.", "method": "Born–Oppenheimer molecular dynamics in plane-wave PAW DFT, with r²SCAN in VASP, a cutoff of 400 eV and no dipole correction. It has a shifted 2×2 mesh, Gaussian smearing of 0.2 eV, whose free energy it follows, and the PAW files Al and F.", "search": "The kicked atoms are given one common velocity, and the rest start still, at 0 K. Velocity Verlet moves them on VASP's forces, with no thermostat and a time step that keeps each move under about 0.1 Å. As bonds stretch, the electrons are solved again from spin-polarised starts, and a lower state is taken. A trial near the threshold then goes back to about where that state became the lower. The energy that it still gains is added to the outward motion of the kicked atoms and their ligands. A trial ends once the leading atom has turned back, or has come clear, with whatever it carries, by 2.5 Å more than the covalent radii's sum and at least 4 Å, or by 0.8 Å less once it's over the whole slab and pulled by under 0.2 eV/Å. One that does neither in 1.6 ps or 700 steps, or that nears the slab's next image, counts as not leaving. One that is clear counts as leaving if it has energy to spare. That is its kinetic energy along the normal, less the binding that remains and the numerical drift of the total energy, of which a hot molecule, or one with atoms that weren't kicked, is charged only its rise's share. The binding comes from the slab and the fragment calculated apart, each neutral and as it stands. Kicks are tried until one that takes it off and one that doesn't lie within 6%. That assumes that a stronger kick never does less, which can fail where the atom runs into others or can take them with it. Where that seemed likely, a weaker kick was tried too.", "limits": "This is one site and one direction, and counts only the first flight. What leaves is taken to be neutral, and the electrons stay in their lowest state that was found. Their total spin is free to change, which a real flight may be too quick for, and would then cost more. There are no vibrations, which would spread the threshold, and no spin–orbit coupling, which would lower it for a heavy open-shell atom. It isn't the ion energy at which sputtering begins, since an ion passes on only part of its energy, and that has to be turned outwards.", "check_against_measurements": "Three thresholds in r²SCAN were checked against electron-beam damage. A threshold's largest part is the energy to free an atom, which was checked by 24 elements' cohesive energies, without zero-point or spin–orbit terms. In r²SCAN those are a mean of 0.36 eV (6%) off, and the differences between elements 0.51 eV (25%), of which 94% have the right sign. The three thresholds meet the marks that were set beforehand, but those differences miss theirs, of 20%, so a comparison between elemental solids is rough. Al's own cohesive energy is 3.61 eV, 6.5% over the measured one (Kittel, 2005). Its bonds to other elements weren't checked.", "slab": "Al₈₀F₁₂, over 127 Å². The slab was cut from the bulk crystal, with 5 atomic layers. The lowest 2 are held at the bulk's places. The modified layer is the lowest, in r²SCAN+rVV10 in our DFT code, of those that learned potentials proposed after 17,268 trial structures. A plasma leaves a layer that is less ordered, and often thicker. Its lattice is r²SCAN+rVV10's, from our DFT code. Its free atoms were relaxed in r²SCAN in VASP, to a largest force of 0.04 eV/Å.", "threshold_in_r²SCAN": {"eV": 10.4, "between_eV": [10.08, 10.63], "found": "as the middle of those two kicks, to within 2.7%", "the_Al_leaves_just_above_it_as": "AlF₂"}, "the_kicked_atoms": {"about": "In r²SCAN, before the kick. Bonds are judged by distance, up to 1.25 times the covalent radii's sum, but none is counted between a compound's cations, and only one for an H on a non-metal. Bader's charges scatter by about 0.1 e between like atoms.", "kicked_mass_Da": 46.0, "depth_of_the_Al_under_the_highest_atom_Å": 2.09, "bonds_to_the_rest_Å": {"Al–F": [1.79, 1.79, 1.81, 1.81]}, "bonds_within_the_group_Å": {"Al–F": [1.64]}, "Bader_charges_e": {"the_kicked_Al": 2.55, "the_whole_group": 1.72, "mean_of_the_atoms_that_hold_it": {"F": -0.91}}}, "frozen_removal_energy": {"about": "The energy to take the kicked atoms far away with every atom frozen, theirs and the slab's, as single points on the r²SCAN structure. The slab and the free atoms are each neutral, and each the lowest that a few starting spins led to. The other methods start from r²SCAN's electronic states, and only rVV10 has long-range dispersion. Nothing relaxes, so it's more than a desorption energy.", "eV": {"r²SCAN": 7.38, "r²SCAN+rVV10": 7.57, "PBEsol": 6.77, "RPBE": 5.72}, "the_methods": "agree that it costs energy", "spread_eV": 1.85, "spread_%_of_r²SCAN's": 25.0, "moments_in_r²SCAN_μB": {"free AlF": 0, "the slab that is left": 0.01}}, "trials_in_r²SCAN": [{"kick_eV": 10.08, "outcome": "the Al turned back", "after_fs": 295, "steps_calculated": 112, "highest_rise_of_the_group's_centre_Å": 4.82, "drift_of_the_total_energy_%_of_the_kick": -3.3}, {"kick_eV": 10.63, "outcome": "AlF₂ leaves", "after_fs": 268, "steps_calculated": 108, "highest_rise_of_the_group's_centre_Å": 6.01, "binding_that_remains_eV": 0.06, "spare_eV": 0.51, "gained_by_changes_of_spin_state_eV": 0.02, "drift_of_the_total_energy_%_of_the_kick": -3.1}], "the_slowest_flight_that_left": {"about": "In r²SCAN, after the kick of 10.63 eV. The rise, the kinetic energy and the pull are along the normal, for the centre of mass of the kicked atoms with any ligands that hung on them, less any that have broken away. Their moment is that within the PAW spheres, which hold only part of it.", "columns": ["fs", "rise_Å", "kinetic_energy_eV", "the_cell's_potential_energy_eV", "pull_back_eV_per_Å", "moment_μB"], "rows": [[8.11, 0.53, 9.07, 1.52, 5.24, 0.0], [16.87, 1.02, 6.15, 4.14, 5.81, 0.0], [27.41, 1.5, 4.26, 5.39, 2.43, 0.32], [40.27, 2.01, 3.21, 5.45, 1.76, 0.32], [56.7, 2.57, 2.28, 5.6, 1.92, 0.31], [73.41, 3.03, 1.47, 6.35, 0.89, 0.32], [93.62, 3.52, 1.39, 6.6, 0.79, 0.27], [117.09, 4.02, 0.74, 7.43, 1.27, 0.31], [146.97, 4.53, 0.92, 6.81, -0.71, 0.3], [177.29, 5.03, 0.35, 7.62, 0.47, 0.26], [209.41, 5.52, 0.31, 7.95, 3.05, 0.28], [268.2, 6.01, 0.08, 7.62, -2.77, 0.28]], "hardest_pull_eV_per_Å": 6.19, "at_a_rise_of_Å": 0.78, "as_AlF₂_comes_clear": {"angle_from_the_normal_deg": 49, "kinetic_energy_of_its_sideways_motion_eV": 0.5, "kinetic_energy_of_its_rotation_and_vibration_eV": 0.3, "kinetic_energy_of_the_slab_eV": 1.51, "largest_move_of_an_atom_of_the_slab_Å": 1.85}}, "tests_of_the_method": {"The frozen removal energy in r²SCAN on a Γ-centred 3×3 mesh": {"eV": 7.33, "difference_eV": -0.04, "difference_%": -0.6}}, "structure": {"about": "In Å, with atoms counted from 0.", "cell": [[11.281, 0.0, 0.0], [0.0, 11.281, 0.0], [0.0, 0.0, 26.3]], "symbols": ["Al", "Al", "Al", "Al", "Al", "Al", "Al", "Al", "Al", "Al", "Al", "Al", "Al", "Al", "Al", "Al", "Al", "Al", "Al", "Al", "Al", "Al", "Al", "Al", "Al", "Al", "Al", "Al", "Al", "Al", "Al", "Al", "Al", "Al", "Al", "Al", "Al", "Al", "Al", "Al", "Al", "Al", "Al", "Al", "Al", "Al", "Al", "Al", "Al", "Al", "Al", "Al", "Al", "Al", "Al", "Al", "Al", "Al", "Al", "Al", "Al", "Al", "Al", "Al", "Al", "Al", "Al", "Al", "Al", "Al", "Al", "Al", "Al", "Al", "Al", "Al", "Al", "Al", "Al", "Al", "F", "F", "F", "F", "F", "F", "F", "F", "F", "F", "F", "F"], "positions": [[1.41, 1.41, 2.0], [1.41, 4.23, 2.0], [1.41, 7.051, 2.0], [1.41, 9.871, 2.0], [4.23, 1.41, 2.0], [4.23, 4.23, 2.0], [4.23, 7.051, 2.0], [4.23, 9.871, 2.0], [7.051, 1.41, 2.0], [7.051, 4.23, 2.0], [7.051, 7.051, 2.0], [7.051, 9.871, 2.0], [9.871, 1.41, 2.0], [9.871, 4.23, 2.0], [9.871, 7.051, 2.0], [9.871, 9.871, 2.0], [2.82, 2.82, 3.994], [2.82, 5.64, 3.994], [2.82, 8.461, 3.994], [2.82, 0.0, 3.994], [5.64, 2.82, 3.994], [5.64, 5.64, 3.994], [5.64, 8.461, 3.994], [5.64, 0.0, 3.994], [8.461, 2.82, 3.994], [8.461, 5.64, 3.994], [8.461, 8.461, 3.994], [8.461, 0.0, 3.994], [0.0, 2.82, 3.994], [0.0, 5.64, 3.994], [0.0, 8.461, 3.994], [0.0, 0.0, 3.994], [4.237, 4.23, 6.114], [4.245, 7.048, 6.108], [7.041, 4.225, 6.071], [7.054, 7.053, 6.083], [9.849, 4.228, 6.11], [9.849, 7.051, 6.126], [1.418, 4.219, 6.04], [1.389, 7.034, 6.071], [5.658, 5.626, 8.166], [5.655, 8.488, 8.142], [8.439, 11.287, 8.195], [8.432, 14.102, 8.18], [0.02, 5.624, 8.102], [0.012, 8.455, 8.096], [2.787, 5.633, 8.097], [2.77, 8.449, 8.065], [7.049, 7.204, 10.211], [7.569, 9.775, 12.652], [9.963, 7.018, 10.049], [9.949, 9.894, 10.129], [1.398, 7.054, 10.177], [1.375, 9.867, 10.162], [4.128, 7.093, 10.072], [4.083, 9.827, 10.022], [4.24, 9.869, 6.095], [4.227, 12.69, 6.12], [7.051, 9.878, 6.065], [7.042, 12.691, 6.09], [9.861, 9.876, 6.108], [9.848, 12.696, 6.115], [1.411, 9.879, 6.031], [1.392, 12.705, 6.053], [5.649, 11.272, 8.175], [5.634, 14.093, 8.199], [8.432, 16.891, 8.178], [8.453, 19.784, 8.175], [0.038, 11.286, 8.064], [0.053, 14.121, 8.087], [2.755, 11.274, 8.05], [2.784, 14.12, 8.116], [6.226, 12.303, 12.947], [7.029, 15.64, 12.332], [10.001, 12.703, 10.029], [9.857, 15.485, 10.211], [1.447, 12.692, 10.148], [1.416, 15.519, 10.194], [4.151, 12.615, 10.091], [4.216, 15.587, 10.159], [9.089, 9.855, 11.74], [7.041, 17.268, 11.532], [8.658, 15.425, 11.631], [6.99, 16.108, 13.904], [5.417, 15.434, 11.57], [5.529, 12.473, 14.419], [5.03, 12.683, 11.685], [7.05, 8.483, 11.52], [7.855, 11.565, 13.005], [5.938, 10.522, 12.469], [7.02, 13.844, 12.562], [7.78, 9.046, 14.103]], "held_atoms": [0, 1, 2, 3, 4, 5, 6, 7, 8, 9, 10, 11, 12, 13, 14, 15, 16, 17, 18, 19, 20, 21, 22, 23, 24, 25, 26, 27, 28, 29, 30, 31], "kicked_atoms": [73, 83], "direction_of_the_kick": [0, 0, 1], "moves_of_over_0.2_Å_by_the_end_of_the_trial_at_10.63_eV": {"Al 48": [-0.1, 0.62, 0.32], "Al 49": [0.06, 0.36, 0.53], "Al 50": [0.11, 0.34, 0.09], "Al 51": [-0.19, 0.26, 0.21], "Al 54": [-0.02, 0.3, 0.12], "Al 55": [0.01, 0.35, 0.19], "Al 64": [0.07, 0.15, 0.14], "Al 65": [0.11, 0.14, 0.19], "Al 72": [-0.46, -0.1, 0.79], "Al 73": [-0.47, -2.38, 6.34], "Al 74": [0.42, 0.05, 0.0], "Al 76": [0.35, -0.07, 0.08], "Al 77": [-0.09, -0.06, -0.28], "Al 78": [0.19, 0.25, 0.25], "Al 79": [0.11, 0.19, 0.11], "F 80": [-0.23, 0.98, 0.44], "F 81": [0.02, 0.32, -0.63], "F 82": [0.86, -0.16, 0.11], "F 83": [0.04, -4.29, 5.54], "F 84": [-1.84, 0.2, 0.13], "F 85": [-0.71, -0.16, 0.64], "F 86": [0.67, 0.59, 0.77], "F 87": [0.14, 0.29, 0.49], "F 88": [-0.45, 0.21, 1.16], "F 89": [-0.06, 0.09, 0.51], "F 90": [0.08, -0.61, 4.63], "F 91": [0.4, 0.07, 0.23]}}, "run_times": ["r²SCAN relaxation in VASP (92 atoms): 2,799 s on 32 vCPUs (AMD EPYC).", "single point in VASP (r²SCAN), 5 runs (89 to 92 atoms): 348 to 706 s each on 32 vCPUs (AMD EPYC, Intel Xeon).", "single points of a free atom or molecule in VASP, in several spin states (r²SCAN), 2 runs (2 to 3 atoms): 36 to 43 s each on 16 vCPUs (AMD EPYC).", "a leg of a r²SCAN trajectory in VASP, 8 runs (92 atoms): 4,639 to 10,453 s each on 32 vCPUs (AMD EPYC, Intel Xeon).", "single points in VASP (r²SCAN, r²SCAN+rVV10, PBEsol, RPBE), 2 runs (90 to 92 atoms): 404 to 584 s each on 32 vCPUs (AMD EPYC, Intel Xeon).", "single points of a free atom or molecule in VASP, in several spin states (r²SCAN, r²SCAN+rVV10, PBEsol, RPBE) (2 atoms): 80 s on 16 vCPUs (AMD EPYC).", "r²SCAN single point in VASP, with Bader's charges by critic2 (92 atoms): 237 s on 32 vCPUs (AMD EPYC)."]}